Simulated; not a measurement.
{"subject": "2H-WS₂ with Mn on 4.17% of the W sites (7.7×10²⁰ cm⁻³)", "series": ["Dopants on 4.17% of the W sites of 2H-WS₂ (7.7×10²⁰ cm⁻³)", "Mn on W in 2H-WS₂"], "host": {"name": "2H-WS₂", "space_group": "P6_3/mmc", "conventional_vectors_ang": {"a": [3.17, 0.0, 0.0], "b": [-1.585, 2.746, 0.0], "c": [0.0, 0.0, 12.494]}, "about": "Its lattice was relaxed beforehand in our DFT code, with r²SCAN+rVV10. It's the bulk layered crystal, and not a monolayer. Where the cell has several layers, only one holds a dopant.", "conduction_edge_at": "0.53 of the way from Γ to K", "valence_edge_at": "Γ"}, "cell": {"about": "One neutral dopant in a periodic cell with the undoped lattice, so the dopants form an ordered array, all of them substitutional, with no pairs, clusters or compensating defects. It doesn't show whether so much can be dissolved, or how much of it would be active in a real sample. In particular, one neutral dopant can't form a negative DX centre by taking another's electron.", "formula": "W23S48Mn", "nearest_dopants_apart_ang": 11.0, "vectors_ang": [[0.0, -10.983, 0.0], [-9.511, -5.491, 0.0], [0.0, 0.0, -12.494]]}, "structure": {"method": "r²SCAN+rVV10 in VASP 6.6.1 (our patched build), on a k-mesh of 3×3×3, through Γ, with our own optimiser. PBEsol first relaxed 6 starts with no symmetry in a cell of 72 atoms: the dopant on its site, with its neighbours moved out or in, with a bond broken in either of two ways, and shaken. r²SCAN+rVV10 then relaxed the lowest few there, each with the symmetry that it nearly had, and the best once more with no symmetry and a bond stretched. A form with less symmetry is taken only if it's lower by about 0.03 eV. In r²SCAN+rVV10, a dopant whose valence differs from the replaced atom's began with a moment, and unless one is given lost it, or was lower without it. A hybrid's own relaxation, which wasn't run, might trap a carrier that this leaves free.", "site": "W site, beside 6 S", "point_group": "mm2", "keeps_the_site's_symmetry": false, "dopant's_move_ang": 0.11, "bonds_ang": ["S 2.302", "S 2.302", "S 2.332", "S 2.332", "S 2.332", "S 2.332"], "moment_bohr_magnetons": 1.0, "the_replaced_atom's_bonds_ang": ["S 2.409", "S 2.409", "S 2.409", "S 2.409", "S 2.409", "S 2.409"], "atoms_near_the_dopant_ang": ["Mn 0.000 0.000 0.000", "S 0.000 1.717 1.533", "S 0.000 1.717 -1.533", "S -1.495 -0.990 1.491", "S -1.495 -0.990 -1.491", "S 1.495 -0.990 1.491", "S 1.495 -0.990 -1.491", "W -1.580 2.653 0.000", "W 1.580 2.653 0.000", "W 3.167 -0.129 0.000", "W -3.167 -0.129 0.000", "W -1.564 -2.902 0.000", "W 1.564 -2.902 0.000", "S 3.161 1.708 1.560", "S 3.161 1.708 -1.560", "S -3.161 1.708 1.560", "S -3.161 1.708 -1.560", "S 0.000 -3.795 1.578", "S 0.000 -3.795 -1.578"], "other_forms": [{"energy_over_it_eV": 0.09, "site": "W site, beside 6 S", "point_group": "-6m2", "keeps_the_site's_symmetry": true, "dopant's_move_ang": 0.0, "bonds_ang": ["S 2.326", "S 2.326", "S 2.326", "S 2.326", "S 2.326", "S 2.326"], "moment_bohr_magnetons": 1.0}], "notes": ["Another site or form lies close, and the other methods might prefer it."]}, "lattice_strain": {"method": "r²SCAN+rVV10 in VASP 6.6.1 (our patched build): the doped cell's stress, less the undoped cell's and corrected for the plane waves' cutoff and the forces left on its atoms, over the host's stiffness. This is the strain that would free the cell, to first order, averaged over the dopant's orientations. It includes the free carriers' own effect. The bands below are at the undoped lattice, and the gap's further change is the undoped host's under this strain, in r²SCAN+rVV10.", "known_error": "Against measured lattices, for 17 dopants in Si, Ge, diamond, GaAs, GaSb and two oxides, the median error in the strain over the dopants' density was 0.25 Å³, or 9%, with every sign right, which passed our check. In those oxides, Nb's in SrTiO₃ was 1% too large, and Sn's in In₂O₃ 37% too small. It has no layered host.", "mean_linear_strain_percent": -0.081, "by_axis_percent": {"across c": -0.028, "along c": -0.187}, "linear_strain_over_the_dopants'_density_ang3": -1.05, "gap's_further_change_eV": -0.009}, "bands": {"method": "Each method is a self-consistent run in VASP 6.6.1 (our patched build) on the structure above, with a Gaussian smearing of 0.08 eV and no spin–orbit coupling. Our own script unfolds its orbitals by projecting them on the host's Bloch states. A doped cell's band edge is where most of the weight of the host's edge state has gone, so the dopant's own states may lie in the gap beyond it. Where the dopant splits degenerate states, an edge or valley is the mean of those that fold onto one k-point of the cell. Changes are from the same cell with no dopant, and an edge's own shift is against the mean potential at the cores of the host's atoms beyond the dopant's neighbours. A share on an atom is that of the weight within all the atoms' spheres. Carriers count as free where over half of their orbital (or 35%, if that gives a whole number of them) lies on the host's few states nearest the edge, or nearly all on its nearest dozen, and the edge itself holds some. Two filled orbitals that share one such state evenly count as one. The plane waves reach 430 eV, with the PAW files Mn_pv, S_GW and W_sv. Levels are from the doped cell's valence edge, and their ranges are over the k-points that were run. The dopant's own are the states with over a quarter of their weight on it, within the energies that were looked at. For these levels, an edge that isn't well defined is taken as the undoped cell's, aligned by the potential at the cores, or, in a cell with no free carriers or partly filled band, as its lowest empty level, if that is higher.", "known_error": "Which of a dopant's carriers are bound, and its own levels, weren't checked against measurements, and one dopant in a cell can't be a mixture of charge states. Mo on 6.25% of In₂O₃'s In sites has no free electrons here in HSE06, though measured Mo-doped films have 2 to 5×10²⁰ cm⁻³. In our tests on F in ZnO and Al in Si, a cutoff of 620 eV with finer grids moved the meta-GGAs' change of gap, Fermi level and mass by at most 1%. For Al in 54 atoms of Si, a finer k-mesh moved HSE06's by 3%, 1% and under 1%. The array's shape matters. For 147 dopants in two shapes of cell, scaled to one concentration, r²SCAN's change of gap differed by a median of 0.012 eV (28% of it), and for one in ten by over 0.04 eV, or more than its own size. ", "r²SCAN, a meta-GGA": {"k_mesh": "3×3×3, through Γ", "spin": "It was started with a moment, and the array's moments are all parallel. An edge's level is the two spins' mean.", "outcome": "It gives no free carriers.", "moment_bohr_magnetons": {"cell": 1.0, "in_the_dopant's_sphere": 1.83, "in_its_neighbours'": -0.25}, "undoped_gap_eV": 1.149, "conduction_edge": {"shift_eV": 0.035, "weight_kept_percent": 83, "on_the_dopant_percent": 6.2, "split_in_the_majority_spin_between": [{"shift_eV": 0.031, "weight_percent": 64}, {"shift_eV": 0.223, "weight_percent": 22}], "minority_spin_over_majority_eV": -0.074}, "valence_edge": {"note": "It isn't well defined, since the dopant spreads its weight over levels that lie well apart.", "split_in_the_majority_spin_between": [{"shift_eV": -0.279, "weight_percent": 49}, {"shift_eV": 0.16, "weight_percent": 29}, {"shift_eV": 0.47, "weight_percent": 18}]}, "gap_between_the_cell's_filled_and_empty_bands_at_the_k_points_run_eV": 0.31, "next_valleys": [{"band": "conduction", "at": "0.25 of the way from K to H", "from_the_edge_when_undoped_eV": 0.169, "change_eV": -0.045}], "impurity_bands_in_the_gap": [{"spin": "majority", "mean_eV": 0.12, "range_eV": [0.06, 0.16], "filled_percent": 100, "on_the_dopant_percent": 17, "on_its_neighbours_percent": 14, "can_hold_electrons": 1}, {"spin": "majority", "mean_eV": 0.74, "range_eV": [0.47, 1.04], "filled_percent": 0, "on_the_dopant_percent": 37, "on_its_neighbours_percent": 25, "can_hold_electrons": 4}], "dopant's_own_levels": [{"shell": "d", "lies": "in the gap", "spin": "majority", "mean_eV": 0.86, "range_eV": [0.62, 1.04], "filled_percent": 0, "on_the_dopant_percent": 47}, {"shell": "d", "lies": "in the conduction band", "spin": "minority", "mean_eV": 1.49, "range_eV": [0.95, 1.88], "filled_percent": 0, "on_the_dopant_percent": 49}], "energies_looked_at_eV": [-1.1, 2.3]}, "TASK, a meta-GGA made for band gaps": {"k_mesh": "3×3×3, through Γ", "spin": "It was started with a moment, and the array's moments are all parallel. An edge's level is the two spins' mean.", "outcome": "It gives no free carriers.", "moment_bohr_magnetons": {"cell": 1.0, "in_the_dopant's_sphere": 2.51, "in_its_neighbours'": -0.49}, "undoped_gap_eV": 1.373, "conduction_edge": {"shift_eV": 0.052, "weight_kept_percent": 88, "on_the_dopant_percent": 3.4, "split_in_the_majority_spin_between": [{"shift_eV": 0.032, "weight_percent": 64}, {"shift_eV": 0.197, "weight_percent": 24}], "minority_spin_over_majority_eV": -0.05}, "valence_edge": {"note": "It isn't well defined, since the dopant spreads its weight over levels that lie well apart.", "split_in_the_majority_spin_between": [{"shift_eV": -0.303, "weight_percent": 48}, {"shift_eV": 0.155, "weight_percent": 27}, {"shift_eV": 0.557, "weight_percent": 21}]}, "gap_between_the_cell's_filled_and_empty_bands_at_the_k_points_run_eV": 0.348, "next_valleys": [{"band": "conduction", "at": "0.25 of the way from K to H", "from_the_edge_when_undoped_eV": 0.023, "change_eV": -0.066}], "impurity_bands_in_the_gap": [{"spin": "majority", "mean_eV": 0.08, "range_eV": [0.02, 0.16], "filled_percent": 100, "on_the_dopant_percent": 13, "on_its_neighbours_percent": 14, "can_hold_electrons": 1}, {"spin": "majority", "mean_eV": 0.61, "range_eV": [0.5, 0.69], "filled_percent": 0, "on_the_dopant_percent": 30, "on_its_neighbours_percent": 30, "can_hold_electrons": 4}], "dopant's_own_levels": [{"shell": "d", "lies": "in the gap", "spin": "majority", "mean_eV": 0.61, "range_eV": [0.5, 0.69], "filled_percent": 0, "on_the_dopant_percent": 43}, {"shell": "d", "lies": "in the conduction band", "spin": "minority", "mean_eV": 1.91, "range_eV": [1.26, 2.29], "filled_percent": 0, "on_the_dopant_percent": 44}], "energies_looked_at_eV": [-1.2, 2.4]}, "LAK, a meta-GGA made for gaps and bonding": {"k_mesh": "3×3×3, through Γ", "spin": "It was started with a moment, and the array's moments are all parallel. An edge's level is the two spins' mean.", "outcome": "It gives no free carriers.", "moment_bohr_magnetons": {"cell": 1.0, "in_the_dopant's_sphere": 2.15, "in_its_neighbours'": -0.3}, "undoped_gap_eV": 1.193, "conduction_edge": {"shift_eV": 0.04, "weight_kept_percent": 84, "on_the_dopant_percent": 4.2, "split_in_the_majority_spin_between": [{"shift_eV": 0.034, "weight_percent": 64}, {"shift_eV": 0.215, "weight_percent": 21}], "minority_spin_over_majority_eV": -0.077}, "valence_edge": {"note": "It isn't well defined, since the dopant spreads its weight over levels that lie well apart.", "split_in_the_majority_spin_between": [{"shift_eV": -0.331, "weight_percent": 41}, {"shift_eV": 0.09, "weight_percent": 33}, {"shift_eV": 0.531, "weight_percent": 23}]}, "gap_between_the_cell's_filled_and_empty_bands_at_the_k_points_run_eV": 0.433, "next_valleys": [{"band": "conduction", "at": "0.25 of the way from K to H", "from_the_edge_when_undoped_eV": 0.164, "change_eV": -0.051}], "impurity_bands_in_the_gap": [{"spin": "majority", "mean_eV": 0.69, "range_eV": [0.52, 0.91], "filled_percent": 0, "on_the_dopant_percent": 34, "on_its_neighbours_percent": 26, "can_hold_electrons": 4}], "dopant's_own_levels": [{"shell": "d", "lies": "in the gap", "spin": "majority", "mean_eV": 0.79, "range_eV": [0.63, 0.91], "filled_percent": 0, "on_the_dopant_percent": 51}, {"shell": "d", "lies": "in the conduction band", "spin": "minority", "mean_eV": 1.66, "range_eV": [1.06, 2.07], "filled_percent": 0, "on_the_dopant_percent": 48}], "energies_looked_at_eV": [-1.1, 2.3]}, "no_result": {"HSE06": "It wasn't run in this cell."}, "agreement": "The methods agree on the number of free carriers."}, "run_times": ["PBEsol relaxation of a doped cell in VASP, 6 runs (72 atoms): 608 to 1,607 s each on 16 vCPUs (AMD EPYC, Intel Xeon).", "r²SCAN+rVV10 relaxation of a doped cell in VASP, 4 runs (72 atoms): 1,439 to 8,057 s each on 32 vCPUs (AMD EPYC, Intel Xeon).", "r²SCAN bands of the doped cell in VASP (72 atoms): 1,847 s on 32 vCPUs (AMD EPYC).", "r²SCAN bands of the undoped cell in VASP (72 atoms): 937 s on 32 vCPUs (AMD EPYC).", "TASK bands of the doped cell in VASP (72 atoms): 1,597 s on 32 vCPUs (AMD EPYC).", "TASK bands of the undoped cell in VASP (72 atoms): 1,331 s on 32 vCPUs (AMD EPYC).", "LAK bands of the doped cell in VASP (72 atoms): 1,978 s on 32 vCPUs (AMD EPYC).", "LAK bands of the undoped cell in VASP (72 atoms): 1,032 s on 32 vCPUs (AMD EPYC).", "r²SCAN+rVV10 stress of the doped cell in VASP (72 atoms): 2,280 s on 32 vCPUs (Intel Xeon).", "r²SCAN+rVV10 stress of the undoped cell in VASP (72 atoms): 695 s on 32 vCPUs (Intel Xeon)."]}